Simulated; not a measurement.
{"formula": "Ni4RhPt4", "space_group": "I4/mmm", "property": "relaxed structure and formation energy", "method": {"name": "r²SCAN", "program": "dft", "known_error": "On magnetic metals in our tests, it missed measured formation enthalpies by 0.08 eV per atom and volumes by 2% on average. Its competing phases and elements may have used any of our builds. Put on one zero, their energies agreed within 0.13 meV per atom in nine of ten, but about one magnetic run in fifty ended in another state."}, "notes": ["A learned potential took the relaxation's first steps, and DFT finished it. No distortion of lower symmetry was looked for, except any that an order of spins or orbitals brings, so the crystal may be unstable against one.", "The values with spin–orbit coupling rest on a further run, with no atom moved and the spins started along c. All the others leave it out.", "The hull is built from a list of measured and predicted phases of these elements, in the same method. Most of those were relaxed by a learned potential and then loosely by DFT, which in a few left the potential's cell as it was.", "In our tests the cohesive energies of 22 transition metals missed by 0.4 eV per atom on average, and a compound carries its elements' errors in proportion.", "The states at the Fermi level are averaged over about 0.1 eV.", "The formation energy is relative to ferromagnetic fcc Ni, fcc Rh and fcc Pt.", "Our list of phases has no other structure of this formula, so none was compared.", "The magnetic orders were compared without spin–orbit coupling, which is strong on Rh, and can change which is lowest.", "r²SCAN can give a metal moments that are too large, or that the real one lacks, and can choose the wrong order."], "structure": {"cell": {"a": 8.03, "c": 3.708}, "sites": [["Ni", "8h", 0.3361, 0.3361, 0], ["Rh", "2a", 0, 0, 0], ["Pt", "8i", 0.324, 0, 0]], "relaxed_in": "r²SCAN", "before_relaxation": {"source": "a calculated one from the Alexandria database", "space_group": "I4/mmm", "cell": {"a": 8.105, "c": 3.737}, "sites": [["Ni", "8h", 0.3352, 0.3352, 0], ["Rh", "2a", 0, 0, 0], ["Pt", "8i", 0.3242, 0, 0]]}}, "values": {"formation_energy_eV_per_atom": -0.075, "energy_above_hull_meV_per_atom": 42, "cohesive_energy_eV_per_atom": 5.27, "band_gap_eV": 0.0, "states_at_fermi_level_per_eV_per_atom": 0.94, "unenhanced_sommerfeld_coefficient_mJ_per_K2_per_mol_of_atoms": 2.22, "density_g_per_cm3": 15.53, "volume_Å3_per_atom": 13.28, "magnetic_order": "ferromagnetic", "kind_of_order_is_decided_in_this_method": true, "net_moment_μB_per_formula_unit": 6.35, "formation_energy_with_spin_orbit_eV_per_atom": -0.068, "band_gap_with_spin_orbit_eV": 0.0, "states_at_fermi_level_with_spin_orbit_per_eV_per_atom": 1.0, "dimensions_of_bonding": 3, "is_polar": false, "nearest_neighbours_Å": {"Rh–Pt": 2.6, "Ni–Pt": 2.61}, "neighbours": {"Ni": "6 Pt (4 at 2.61 and 2 at 2.70 Å), 2 Rh at 2.63 Å and 4 Ni (2 at 2.63 and 2 at 2.69 Å) [cuboctahedron]", "Rh": "4 Pt at 2.60 Å and 8 Ni at 2.63 Å [cuboctahedron]", "Pt": "1 Rh at 2.60 Å, 6 Ni (4 at 2.61 and 2 at 2.70 Å) and 5 Pt (4 at 2.73 and 1 at 2.83 Å) [cuboctahedron]"}, "shortest_distances_of_other_pairs_Å": {"Rh–Rh": 3.71}, "lowest_mixture_of_other_formulas": [{"formula": "NiPt", "space_group": "P4/mmm", "share_of_atoms": 0.889, "formation_energy_eV_per_atom": -0.132, "structure_is_from": "the Materials Project"}, {"formula": "Rh", "share_of_atoms": 0.111}], "energy_above_that_mixture_meV_per_atom": 42}, "run_times": {"relaxation_and_ground_state": ["The learned potential PET-OMat, first guess at the structure, which DFT may not use (9 atoms): 13 s on 4 vCPUs (AMD EPYC).", "r²SCAN single point, 11 runs: from 8 s (9 atoms, 320 k-points, light settings) to 24 s (18 atoms, 160 k-points, spin-polarised, light settings) on 4 vCPUs (AMD EPYC), summing to 3.1 min.", "r²SCAN single point, 5 runs (spin-polarised): from 11 s (9 atoms, 1,029 k-points) to 36 s (36 atoms, 96 k-points, light settings) on 16 vCPUs (AMD EPYC), summing to 1.8 min.", "r²SCAN relaxation, 4 runs (spin-polarised): from 11 s (9 atoms, 320 k-points, 5 steps) to 41 s (18 atoms, 540 k-points, 5 steps) on 16 vCPUs (AMD EPYC), summing to 86 s.", "r²SCAN single point with band energies (9 atoms, 1,080 k-points, bands at 229 k-points, spin-polarised): 25 s on 16 vCPUs (AMD EPYC).", "r²SCAN single point with density of states (9 atoms, 192 k-points, 1,536-point k-mesh for the density of states, spin-polarised): 14 s on 16 vCPUs (AMD EPYC).", "r²SCAN+SOC single point with density of states (9 atoms, 192 k-points, 1,536-point k-mesh for the density of states): 37 s on 16 vCPUs (AMD EPYC).", "Together these used 85 vCPU-minutes."]}}